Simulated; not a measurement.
{"formula": "BaMg4Sn8", "space_group": "I4/mmm", "property": "plasma frequency and Fermi velocity", "method": {"name": "r²SCAN", "program": "The DFT code and BoltzTraP2 26.3.1", "known_error": "In our tests on 28 metals, its plasma frequencies missed the measured ones by 13% in the median and were mostly too high, most of all in the magnets Fe and FeSn, at 1.7 and 2.6 times the measured."}, "notes": ["BoltzTraP2 interpolated the bands from 8328 irreducible k-points. The sums over the Fermi surface are at 300 K, without spin–orbit coupling. The plasma frequency is Drude's, unscreened. All electrons are taken to have one mean free path λ, which isn't calculated. Correlations that make electrons heavier are left out.", "The remaining notes are on the crystal's structure and ground state.", "r²SCAN puts grey tin, the reference for Sn, about 0.1 eV per atom too far below white tin, the metal (against the real difference in Mehl et al., arXiv:2010.07168). So a metal's formation energy can be about 0.1 eV too high for each Sn atom, as our fit to measured intermetallics also finds, with a wide scatter. That changes its energy above the hull only where elemental Sn is a competing phase."], "values": {"plasma_frequency_eV": 5.19, "rms_fermi_velocity_1e5_m_per_s": 7.43, "resistivity_times_mean_free_path_1e-16_ohm_m2": 15.0, "lowest_plasma_frequency_eV": 5.1, "highest_plasma_frequency_eV": 5.23, "resistivity_times_mean_free_path_along_best_axis_1e-16_ohm_m2": 14.5, "resistivity_times_mean_free_path_along_worst_axis_1e-16_ohm_m2": 16.4}, "structure": {"cell": {"a": 10.505, "c": 6.295}, "sites": [["Ba", "2a", 0, 0, 0], ["Mg", "8f", 0.25, 0.25, 0.25], ["Sn", "8i", 0.348, 0, 0], ["Sn", "8j", 0.282, 0.5, 0]], "relaxed_in": "r²SCAN", "starting_structure": "a calculated one from the Alexandria database"}, "ground_state": {"method": "r²SCAN", "program": "dft", "energy_above_hull_meV_per_atom": 170, "magnetic_order": "none"}, "notes_on_the_results": {"notes": ["The plasma frequency is 5.23 eV in the ab plane and 5.10 along c, with a root mean square of 5.19. On their own k-mesh, these sums have 0.50 states per eV and atom at the Fermi level.", "The resistivity times λ is 14.5 × 10⁻¹⁶ Ω m² in the ab plane and 16.4 along c, with a harmonic mean of 15.0."]}, "run_times": {"this_property": ["r²SCAN single point with band energies, 18 runs (13 atoms, 160 k-points): from 7 s (bands at 36 k-points) to 4.2 min (bands at 1,453 k-points) on 16 vCPUs, summing to 17 min.", "BoltzTraP2, band interpolation and Boltzmann transport, 6 runs (13 atoms, 7 bands): from 6 s (36 irreducible k-points) to 64 s (2,905 irreducible k-points) on 4 vCPUs (Intel Xeon), summing to 1.9 min.", "BoltzTraP2, band interpolation and Boltzmann transport (13 atoms, 7 bands, 8,328 irreducible k-points): 6.0 min on 32 vCPUs (AMD EPYC).", "Together these used 7.8 vCPU-hours."]}}